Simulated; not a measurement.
{"formula": "Sr3P3N7", "space_group": "P2/c", "property": "electronic permittivity and Born charges", "method": {"name": "HSE06 perturbation theory, with the ions held, on the structure from r²SCAN", "program": "dft", "known_error": "In our tests of HSE06 on 19 crystals without moments, the electronic permittivity was typically 2% from the measured one, and at worst 35% too low."}, "notes": ["The indices and the reflectance, at normal incidence, hold well below the gap and above the vibrations, and the polarisability is by Clausius and Mossotti's relation. A single permittivity is a mean over directions, and the single index and the reflectance follow from the mean electronic permittivity. The principal indices are listed lowest first, and the birefringence is their spread.", "Tensors have x along a and y in the plane of a and b, and a Born tensor is that of the atom at its site's listed position, with a row for each direction of the field. An element's sites are numbered in the structure's order.", "The structure's stability wasn't tested in HSE06.", "The remaining notes are on the crystal's structure and ground state.", "The gap in r²SCAN is typically 20 to 30% too narrow, by our tests."], "caution": "Some of these results are doubtful; see the notes after them.", "values": {"electronic_permittivity": 4.1, "refractive_index": 2.03, "principal_refractive_indices": [1.991, 2.025, 2.061], "birefringence": 0.07, "reflectance_below_the_gap": 0.115, "electronic_polarisability_Å3_per_formula_unit": 21.3, "electronic_permittivity_tensor": [[4.25, 0, -0.01], [0, 3.97, 0], [-0.01, 0, 4.1]], "born_charges_e": [{"site": "Sr1", "mean": 2.46, "tensor": [[2.9, 0, 0.08], [0, 2.02, 0], [0.15, 0, 2.46]]}, {"site": "Sr2", "mean": 2.57, "tensor": [[2.72, 0.05, -0.02], [-0.01, 2.71, 0.15], [-0.03, 0.16, 2.29]]}, {"site": "P1", "mean": 3.6, "tensor": [[3.36, 0, -0.28], [0, 3.47, 0], [-0.62, 0, 3.96]]}, {"site": "P2", "mean": 3.42, "tensor": [[3.71, -0.31, -0.03], [-0.5, 2.89, 0.1], [0.09, -0.29, 3.65]]}, {"site": "N1", "mean": -2.57, "tensor": [[-2.63, 0, -0.74], [0, -1.84, 0], [-1.06, 0, -3.23]]}, {"site": "N2", "mean": -2.6, "tensor": [[-3.43, 0.51, -0.01], [0.47, -2.25, -0.05], [-0.03, 0.01, -2.11]]}, {"site": "N3", "mean": -2.47, "tensor": [[-2.18, -0.37, -0.35], [-0.45, -2.96, -0.52], [-0.41, -0.65, -2.26]]}, {"site": "N4", "mean": -2.67, "tensor": [[-2.64, 0.3, 0.88], [0.42, -2.21, -0.24], [1.15, -0.13, -3.16]]}]}, "structure": {"cell": {"a": 6.897, "b": 7.439, "c": 7.09, "beta": 104.86}, "sites": [["Sr", "2e", 0, 0.0387, 0.25], ["Sr", "4g", 0.2371, 0.3964, 0.9497], ["P", "2f", 0.5, 0.1313, 0.25], ["P", "4g", 0.3257, 0.2068, 0.5754], ["N", "2f", 0.5, 0.7004, 0.25], ["N", "4g", 0.1094, 0.283, 0.5694], ["N", "4g", 0.3267, 0.014, 0.0996], ["N", "4g", 0.3826, 0.2669, 0.3667]], "relaxed_in": "r²SCAN", "starting_structure": "a calculated one from the Open Quantum Materials Database"}, "ground_state": {"method": "r²SCAN", "program": "dft", "energy_above_hull_meV_per_atom": 0, "magnetic_order": "none"}, "notes_on_the_results": {"notes": ["Those differ slightly, which adds to the error of any difference between the runs, and can by itself fail a check.", "The field's k-mesh was a little too coarse. So HSE06's response is corrected by two thirds of the change that r²SCAN shows from that mesh to a converged one, since HSE06's electronic permittivity changed by about that share in our tests. Uncorrected, the mean electronic permittivity is 4.05."]}, "run_times": {"this_property": ["HSE06 single point (26 atoms, 8 k-points): 12 s on 16 vCPUs (AMD EPYC).", "HSE06 DFPT permittivity and Born charges with their ground state (26 atoms, 8 k-points): 9.0 min on 16 vCPUs (AMD EPYC).", "r²SCAN DFPT permittivity and Born charges with their ground state (26 atoms, 8 k-points): 53 s on 16 vCPUs (AMD EPYC).", "r²SCAN DFPT permittivity and Born charges with their ground state (26 atoms, 30 k-points, further k-points of its own for the field's response): 17 s on 16 vCPUs (AMD EPYC).", "Together these used 2.8 vCPU-hours."]}}